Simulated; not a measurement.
{"formula": "ScMg2Pd5", "space_group": "I4/mmm", "property": "barrier to an atom's migration", "of": {"atom": "Pd", "mechanism": "interstitial", "path": "the easiest"}, "method": {"name": "a search for hops in the learned potential PET-MAD, which gave no path to be calculated in r²SCAN", "program": "UPET 0.3.1 and ASE 3.30", "known_error": "For self-interstitials in our tests, plain r²SCAN was within 0.06 eV of the measured barrier in four pure metals, and 0.8 eV above it in platinum."}, "notes": ["The search ran in the learned potential PET-MAD, in a supercell of 72 atoms that repeats every 11.4 Å, with the crystal's lattice held. The interstitial and its saddles were then relaxed again in a cell of 288 atoms (17.6 Å), whose energies are given.", "Within one search, any second potential only recalculates the energies, with no atom moved, and its figures aren't given here."], "caution": "Some of these results are doubtful; see the notes after them.", "values": {"barrier_eV": null}, "structure": {"cell": {"a": 4.14, "c": 14.631}, "sites": [["Sc", "2a", 0, 0, 0], ["Mg", "4e", 0, 0, 0.2514], ["Pd", "2b", 0, 0, 0.5], ["Pd", "8g", 0, 0.5, 0.1305]], "relaxed_in": "r²SCAN", "starting_structure": "a calculated one from the Alexandria database"}, "ground_state": {"method": "r²SCAN", "program": "dft", "energy_above_hull_meV_per_atom": 33, "magnetic_order": "none"}, "notes_on_the_results": {"notes": ["No barrier is given, since in the learned potential PET-MAD the extra Pd takes a site of Mg and pushes that atom out, which would then move on in its place.", "The interstitial can rest in several forms. Form A is at (0.50, 0.50, 0.28), with 1 Mg at 2.32 Å and 4 Pd at 2.66 Å (1 atom of Mg has moved 1.9 Å). Form B, which is 0.38 eV higher, is a pair of Pd atoms 2.41 Å apart that share one Pd1 site. Form C, which is 0.43 eV higher, is a pair of Pd atoms 2.41 Å apart that share one Pd2 site. Form D, which is 0.74 eV higher, is at (0.50, 0.50, 0.19), with 1 Mg at 2.25 Å and 5 Pd at 2.55 to 2.83 Å (1 atom of Mg has moved 1.4 Å).", "Energies are counted from the interstitial's lowest form. The interstitial's lowest hops are one from form A to form C, in which 2 atoms move together, by 1.60 and 1.20 Å, with its saddle at 0.43 eV; one from form B to form B, in which 3 atoms move together, by 1.73, 1.21 and 1.20 Å, at 0.71 eV; one from form A to form B, in which 3 atoms move together, by 2.44, 2.10 and 1.20 Å, at 0.86 eV; one from form C to form C, in which 3 atoms move, but not in step, by 3.72, 1.21 and 1.20 Å, at 0.87 eV; one from form D to form D, in which 2 atoms move together, by 2.25 and 2.23 Å, at 0.91 eV. Of 40 candidate hops, 29 were followed to a saddle, and 18 of those proved to be several hops in a row. The search dropped 4 of the 40 beforehand, for lying over about 5 eV halfway or for sliding to another resting place.", "As the potential relaxes them, without DFT, the hops that it followed to a saddle cross the crystal in the ab plane at 0.43 eV, which fails a check and may be far off. That figure doesn't count as a value. Every barrier, place, length and energy here, but the perfect crystal's, comes from structures that the learned potential relaxed and DFT didn't."]}, "run_times": {"this_property": ["The learned potential PET-MAD, relaxations and nudged elastic bands for an interstitial's hops, then single points of the smaller cell in PET-OMat (73 atoms, at least 29 paths, minima and saddles relaxed again with 289 atoms): 76 min on 16 vCPUs (Intel Xeon)."]}}